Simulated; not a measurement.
{"formula": "Sr2GaRhO5", "space_group": "Cmc2_1", "property": "band gap", "method": {"name": "HSE06, without phonons or spin–orbit coupling, but for the values that name the coupling", "program": "dft"}, "notes": ["If this gap lies between the filled and the empty d levels of Rh, excitations within that shell can absorb light far below it.", "Coordinates of k are in the reciprocal axes of the conventional cell."], "structure": {"cell": {"a": 3.309, "b": 13.297, "c": 10.473}, "sites": [["Sr", "4a", 0, 0.1047, 0], ["Sr", "4a", 0, 0.1464, 0.3796], ["Ga", "4a", 0, 0.4719, 0.229], ["Rh", "4a", 0, 0.2128, 0.6626], ["O", "4a", 0, 0.0589, 0.6473], ["O", "4a", 0, 0.2814, 0.0399], ["O", "4a", 0, 0.3177, 0.2811], ["O", "4a", 0, 0.3775, 0.6805], ["O", "4a", 0, 0.4936, 0.8974]], "relaxed_in": "r²SCAN", "starting_structure": "a calculated one from the Alexandria database"}, "values": {"band_gap_eV": 3.04, "gap_type": "indirect", "valence_top_at": "zone-boundary point k = (0.5, 0.5, 0)", "conduction_bottom_at": "Γ", "least_direct_gap_eV": 3.07, "least_direct_gap_at": "Γ", "band_gap_with_spin_orbit_eV": 3.04}, "ground_state": {"method": "r²SCAN", "program": "dft", "energy_above_hull_meV_per_atom": 46, "band_gap_eV": 1.61, "magnetic_order": "none"}, "notes_on_the_results": {"notes": ["Spin–orbit coupling doesn't change the gap in r²SCAN on this structure, and so is taken not to change HSE06's."], "on_the_method": {"known_error": "In our tests on 13 compounds of Ru, Rh or Os without moments, to which it gave under 2.3 eV, HSE06's gap was always wider than the measured one, by 0.35 eV on average."}}, "run_times": {"this_property": ["HSE06 single point with band energies (18 atoms, 81 k-points, bands at 7 k-points): 65 s on 16 vCPUs (AMD EPYC).", "r²SCAN+SOC single point with band energies (18 atoms, 81 k-points, with a search for the band edges over many further k-points): 65 s on 16 vCPUs (AMD EPYC).", "Together these used 35 vCPU-minutes.", "Of these, the runs added for a study of the band edges with spin–orbit coupling (methods run: r²SCAN+SOC) used 17 vCPU-minutes.", "A calculation may also rest on runs that weren't added for it."]}}